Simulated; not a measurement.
{"formula": "Mg3Sn", "space_group": "P6_3/mmc", "property": "optical response and colour of a metal", "method": {"name": "r²SCAN", "program": "dft", "known_error": "In our tests on 21 metals, its reflectance near 633 nm missed the measured one by 4 percentage points in the median, but by 19 to 28 in copper, TiN and AuAl₂, and in an earlier test by 38 in VN."}, "notes": ["The spectrum is that of independent particles, without local fields or spin–orbit coupling. The free electrons' damping isn't calculated, but taken as 0.1 eV. The transitions between bands are smeared by 0.1 eV, and their lifetimes, which would smooth peaks and dips, are left out.", "A reflectance is a flat surface's at normal incidence, and the colour is that of its mirror reflection in daylight. They and ε are means over polarisations. The film is free-standing and has that mean ε, and the sunlight is AM1.5G. The sphere is far smaller than the wavelength, and a value for a range is a mean over photon energy.", "The lowest plasmon is taken as the first energy at which ε₁ rises through zero with an ε₂ under 2, or under 5 if that zero is sharp. The strongest peak of energy loss can lie far higher. Over 8 eV ε₁ often grazes zero, so the plasmon can be many eV wide, and another zero could have counted. Its energy hasn't been tested against measurement.", "The remaining notes are on the crystal's structure and ground state.", "A real form can lie above another if it is made at high pressure or temperature. DFT can also misrank two forms, as r²SCAN puts rutile above anatase, and hcp Co above bcc."], "caution": "The crystal's structure or ground state is in some doubt; see the notes after the results.", "values": {"unscreened_plasma_energy_of_free_electrons_eV": 6.17, "least_unscreened_plasma_energy_over_polarisations_eV": 5.82, "polarisation_of_plasmon_and_onset": "along c", "lowest_plasmon_eV": 12.52, "interband_onset_eV": null, "reflectance_percent": {"450 nm": 78, "550 nm": 76, "633 nm": 78, "650 nm": 79}, "permittivity_at_633_nm": {"ε1": -27, "ε2": 29}, "interband_ε2": {"0.5 eV": 65, "0.75 eV": 58, "1 eV": 48, "1.25 eV": 43, "1.5 eV": 53, "2 eV": 27, "3 eV": 10, "5 eV": 1.7}, "plasmonic_quality_−ε1/ε2_at_633_nm": 0.92, "colour_CIELAB": {"L*": 90, "a*": 1, "b*": -1, "C*": 2}, "sunlight_absorbed_by_an_opaque_piece_percent": 24, "daylight_through_a_10_nm_film_percent": 13, "width_of_hyperbolic_range_eV": 0.0, "absorption_of_a_small_sphere_in_water_um2_per_um3": {"400 to 700 nm": 7.4, "700 to 1350 nm": 2.6}, "mean_interband_ε2_from_800_to_2500_nm": 52}, "structure": {"cell": {"a": 6.28, "c": 5.194}, "sites": [["Mg", "6h", 0.8342, 0.6684, 0.25], ["Sn", "2c", "1/3", "2/3", 0.25]], "relaxed_in": "r²SCAN", "starting_structure": "a calculated one from the Materials Project"}, "ground_state": {"method": "r²SCAN", "program": "dft", "energy_above_hull_meV_per_atom": 83, "magnetic_order": "none"}, "notes_on_the_results": {"notes": ["The free electrons' plasma energy is 6.17 eV (5.8 across c and 6.8 along c). The plasmon is given for light polarised along c, where the crystal conducts best. With the transitions between bands, the lowest plasmon lies at 12.52 eV, where that polarisation's ε₁ rises through zero and ε₂, with the free electrons' part, is 0.10.", "Up to 8 eV, the mean ε₂ of the transitions between bands has a local peak of 59 at 1.6 eV. For light polarised along c, the ε₂ of the transitions between bands is already over 1 at 0.3 eV, the lowest energy that is looked at, so no onset is given. A clear window, in which it stays under 1 just above the plasmon, is looked for only where the plasmon lies under 5 eV.", "At 633 nm, depending on the polarisation, it reflects 76% across c and 82% along c, a contrast of 6 points.", "The absorption of a small sphere of it in water has no strong, clear peak between 0.5 and 5 eV, but rises to 100 μm² per μm³ by 5 eV. The sphere's plasmon needs ε₁ near −3.5 and a small ε₂.", "From 1.35 eV to 1.54 eV, ε₁ is negative for one polarisation and positive for another. But to count as hyperbolic it has to be larger in size than ε₂ in both, and no such range is 0.05 eV wide. Within that stretch it comes nearest at 1.48 eV, where ε is 3.8 + 52i across c and −19 + 52i along c.", "The remaining notes are on the crystal's structure and ground state.", "Another structure of this formula, one from the Materials Project in space group Pm-3m, lies 32 meV per atom below the crystal."]}, "run_times": {"this_property": ["r²SCAN single point with independent-particle optics (8 atoms, 441 k-points, 51 empty bands): 7.3 min on 4 vCPUs (AMD EPYC)."]}}